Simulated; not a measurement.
{"formula": "Na2CuCrF7", "space_group": "Pnma", "property": "magnetic ground state among collinear orders", "method": {"name": "r²SCAN+U (U = 1 eV on Cr)", "program": "dft", "known_error": "On oxides and halides with a U in our tests, it told rightly whether a magnet has a net moment or is an antiferromagnet in 158 of 184, missed measured ordered moments by 0.3 μB on average, and gave an order to 10 of 11 that really have none. Its competing phases and elements may have used any of our builds. Put on one zero, their energies agreed within 0.13 meV per atom in nine of ten, but about one magnetic run in fifty ended in another state."}, "notes": ["The moments are spins alone, and a site's is that within a sphere whose radius is about 0.4 of its atom's shortest bond.", "A label such as F1 counts that element's sites, in the structure's order."], "caution": "Some of these results are doubtful; see the notes after them.", "values": {"magnetic_order": "antiferromagnetic", "kind_of_order_is_decided_in_this_method": true, "net_moment_μB_per_formula_unit": 0.0, "site_moments_μB": {"Cu": [0.77, -0.77], "Cr": [2.4, -2.4], "F1": [0.1, -0.1, 0.0], "F5": [0.04, -0.04]}, "list_of_orders": [{"order": "the ground state's order (spins opposed in half of the Cu–Cu pairs at 3.52 Å, 3/4 of the Cr–Cu pairs at 3.61 Å and 3/4 at 3.71 Å)", "energy_meV_per_magnetic_atom": -7.6}, {"order": "spins opposed in half of the Cu–Cu pairs at 3.52 Å, half of the Cr–Cu pairs at 3.61 Å and 3/4 at 3.71 Å", "energy_meV_per_magnetic_atom": -6.3}, {"order": "spins opposed in half of the Cu–Cu pairs at 3.52 Å, half of the Cr–Cu pairs at 3.61 Å and half at 3.71 Å", "energy_meV_per_magnetic_atom": -6.2}, {"order": "Cr opposed to Cu (spins opposed in none of the Cu–Cu pairs at 3.52 Å, all of the Cr–Cu pairs at 3.61 Å and all at 3.71 Å)", "energy_meV_per_magnetic_atom": -5.6}, {"order": "parallel spins", "energy_meV_per_magnetic_atom": 0}]}, "structure": {"cell": {"a": 10.31, "b": 7.033, "c": 7.535}, "sites": [["Na", "4a", 0, 0, 0], ["Na", "4c", 0.2509, 0.25, 0.2814], ["Cu", "4b", 0, 0, 0.5], ["Cr", "4c", 0.2391, 0.25, 0.7874], ["F", "4c", 0.0035, 0.25, 0.4058], ["F", "4c", 0.1552, 0.25, 0.0167], ["F", "4c", 0.3278, 0.25, 0.5608], ["F", "8d", 0.1223, 0.0494, 0.7333], ["F", "8d", 0.1469, 0.5453, 0.3506]], "relaxed_in": "r²SCAN+U (U = 1 eV on Cr)", "starting_structure": "a calculated one from the Materials Project"}, "ground_state": {"method": "r²SCAN+U", "program": "dft", "energy_above_hull_meV_per_atom": 8}, "notes_on_the_results": {"notes": ["By their coarse meshes of k-points, the list's energies can be several meV off.", "Spins are opposed in half of the Cu–Cu pairs at 3.52 Å and in 3/4 of the Cr–Cu pairs at 3.59 Å.", "This is the lowest state found from 16 collinear starts. The list's distances and energies, per Cu or Cr atom, are from rougher runs with fewer k-points, on the structure relaxed from parallel spins. With the two compared states relaxed and with the full k-points, this state lies 9.0 meV per Cu or Cr atom below parallel spins. The list leaves out further states, from −6.1 up.", "In its magnetic order, a distortion shifts atoms by up to 0.02 Å, which is averaged out in the structure that is given.", "The crystal has moments on Cu, which has no U, and in our tests on such compounds the gap in r²SCAN+U was typically a third of HSE06's."]}}